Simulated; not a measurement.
{"formula": "YSc3O6", "space_group": "Ia-3", "property": "Raman spectrum", "method": {"name": "harmonic modes at Γ, from force constants, Born charges and Raman tensors by perturbation theory in r²SCAN, with Placzek's formula for a powder's areas at 532 nm and 300 K, off resonance", "program": "The DFT code, with our own scripts for the modes, their symmetries and their areas", "known_error": "In our tests on 40 insulators, half of 110 measured Raman lines were met within 1.4%, and nine in ten within 7%; the line of largest area was the one that is measured strongest in 8 of 10 crystals (whose spectra we took from memory), and no efficiency was set against a measured one."}, "notes": ["Strongest means of largest area. Widths aren't calculated, and a narrow line may stand taller.", "Only a few kinds of bond are examined in naming a mode's motion, so it may also stretch others.", "The remaining notes are on the crystal's structure and ground state.", "The gap in r²SCAN is typically 20 to 30% too narrow, by our tests."], "caution": "Some of these results are doubtful; see the notes after them.", "structure": {"cell": {"a": 10.032}, "sites": [["Y", "8a", 0, 0, 0], ["Sc", "24d", 0.2804, 0, 0.25], ["O", "48e", 0.1022, 0.1484, 0.6318]], "relaxed_in": "r²SCAN", "starting_structure": "an ordered model of a disordered alloy, made by putting other elements into a structure from the Materials Project or the Crystallography Open Database and relaxing it with the learned potential PET-OMat"}, "values": {"lines_allowed_by_symmetry": 22, "strongest_line_cm-1": 415, "strongest_line_percent_of_area": 28, "strongest_line_efficiency_1e-9_per_cm_per_sr": 120, "total_efficiency_1e-9_per_cm_per_sr": 430, "lines": [{"frequency_cm-1": 174, "symmetry": "Tg", "area_percent_of_strongest": 20, "kinetic_energy_and_motion": "Sc 92%"}, {"frequency_cm-1": 188, "symmetry": "Ag", "area_percent_of_strongest": "<1", "kinetic_energy_and_motion": "Sc 69%, O 31%"}, {"frequency_cm-1": 198, "symmetry": "Tg", "area_percent_of_strongest": 4, "kinetic_energy_and_motion": "Sc 84%, O 16%"}, {"frequency_cm-1": 240, "symmetry": "Tg", "area_percent_of_strongest": 4, "kinetic_energy_and_motion": "Sc 60%, O 40%"}, {"frequency_cm-1": 271, "symmetry": "Tg", "area_percent_of_strongest": 4, "kinetic_energy_and_motion": "O 79%, Sc 21%"}, {"frequency_cm-1": 277, "symmetry": "Eg", "area_percent_of_strongest": "<1", "kinetic_energy_and_motion": "Sc 69%, O 31%"}, {"frequency_cm-1": 301, "symmetry": "Tg", "area_percent_of_strongest": 22, "kinetic_energy_and_motion": "O 54%, Sc 46%; stretches Sc–O"}, {"frequency_cm-1": 309, "symmetry": "Tg", "area_percent_of_strongest": 5, "kinetic_energy_and_motion": "Sc 53%, O 47%"}, {"frequency_cm-1": 332, "symmetry": "Eg", "area_percent_of_strongest": 16, "kinetic_energy_and_motion": "O 83%, Sc 17%; stretches Sc–O"}, {"frequency_cm-1": 335, "symmetry": "Tg", "area_percent_of_strongest": "<1", "kinetic_energy_and_motion": "Sc 66%, O 34%"}, {"frequency_cm-1": 366, "symmetry": "Tg", "area_percent_of_strongest": 30, "kinetic_energy_and_motion": "O 91%; stretches Sc–O"}, {"frequency_cm-1": 383, "symmetry": "Ag", "area_percent_of_strongest": "<1", "kinetic_energy_and_motion": "O 74%, Sc 26%"}, {"frequency_cm-1": 415, "symmetry": "Tg", "area_percent_of_strongest": 100, "kinetic_energy_and_motion": "O 80%, Sc 20%; stretches Sc–O"}, {"frequency_cm-1": 425, "symmetry": "Eg", "area_percent_of_strongest": 11, "kinetic_energy_and_motion": "O 87%"}, {"frequency_cm-1": 429, "symmetry": "Tg", "area_percent_of_strongest": 85, "kinetic_energy_and_motion": "O 89%"}, {"frequency_cm-1": 450, "symmetry": "Ag", "area_percent_of_strongest": 1, "kinetic_energy_and_motion": "O 96%; stretches Sc–O"}, {"frequency_cm-1": 484, "symmetry": "Tg", "area_percent_of_strongest": 23, "kinetic_energy_and_motion": "O 86%; stretches Sc–O"}, {"frequency_cm-1": 500, "symmetry": "Tg", "area_percent_of_strongest": 15, "kinetic_energy_and_motion": "O 99%; stretches Sc–O"}, {"frequency_cm-1": 586, "symmetry": "Tg", "area_percent_of_strongest": "<1", "kinetic_energy_and_motion": "O 88%"}, {"frequency_cm-1": 609, "symmetry": "Ag", "area_percent_of_strongest": "<1", "kinetic_energy_and_motion": "O 100%"}, {"frequency_cm-1": 613, "symmetry": "Eg", "area_percent_of_strongest": 6, "kinetic_energy_and_motion": "O 99%; stretches Sc–O"}, {"frequency_cm-1": 652, "symmetry": "Tg", "area_percent_of_strongest": 5, "kinetic_energy_and_motion": "O 89%; stretches Sc–O"}], "optical_modes_by_where_symmetry_allows_them": {"Raman": "4Ag + 4Eg + 14Tg", "infrared": "16Tu", "neither Raman nor infrared": "5Au + 5Eu"}, "mean_electronic_permittivity": 4.15}, "ground_state": {"method": "r²SCAN", "program": "dft", "energy_above_hull_meV_per_atom": 33, "magnetic_order": "none"}, "notes_on_the_results": {"notes": ["The line at 429 cm⁻¹ is 85% as strong as the strongest, so a small error could make them change places.", "A separate calculation of its harmonic spectrum, by frozen waves, found no imaginary mode at its own wavevectors."]}, "run_times": {"this_property": ["r²SCAN DFPT Γ-point phonons, permittivity and Born charges with their ground state (40 atoms, 3×3×3 k-mesh, further k-points of its own for the field's response): 1.7 min on 16 vCPUs (AMD EPYC).", "r²SCAN DFPT Raman tensors and χ⁽²⁾ with their ground state (40 atoms, 2×2×2 k-mesh, 3×3×3 k-mesh for the density and further k-points of its own for the field's response): 1.7 min on 16 vCPUs (AMD EPYC).", "Together these used 55 vCPU-minutes."]}}